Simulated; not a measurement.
{"formula": "La3InSn4", "space_group": "Fmm2", "property": "relaxed structure and formation energy", "method": {"name": "r²SCAN", "program": "dft", "known_error": "On alloys and other crystals with few anions or none in our tests, it missed measured formation enthalpies by 0.05 eV per atom and volumes by 1.5% on average. Its competing phases and elements may have used any of our builds. Put on one zero, their energies agreed within 0.13 meV per atom in nine of ten, but about one magnetic run in fifty ended in another state."}, "notes": ["A learned potential took the relaxation's first steps, and DFT finished it. No distortion of lower symmetry was looked for, except any that an order of spins or orbitals brings, so the crystal may be unstable against one.", "The values with spin–orbit coupling rest on a further run, with no atom moved. All the others leave it out.", "The hull is built from a list of measured and predicted phases of these elements, in the same method. Most of those were relaxed by a learned potential and then loosely by DFT, which in a few left the potential's cell as it was.", "The states at the Fermi level are averaged over about 0.1 eV.", "A label such as La1 counts that element's sites, in the structure's order.", "The formation energy is relative to double hcp La, tetragonal In and grey Sn.", "Our list of phases has no other structure of this formula, so none was compared.", "r²SCAN puts grey tin, the reference for Sn, about 0.1 eV per atom too far below white tin, the metal (against the real difference in Mehl et al., arXiv:2010.07168). So a metal's formation energy can be about 0.1 eV too high for each Sn atom, as our fit to measured intermetallics also finds, with a wide scatter. That changes its energy above the hull only where elemental Sn is a competing phase."], "structure": {"cell": {"a": 12.378, "b": 12.411, "c": 12.356}, "sites": [["La", "8b", 0.25, 0.25, 0], ["La", "8c", 0, 0.1603, 0.2454], ["La", "8d", 0.1618, 0, 0.7429], ["In", "8c", 0, 0.1416, 0.9243], ["Sn", "8b", 0.25, 0.25, 0.2503], ["Sn", "8c", 0, 0.1465, 0.5599], ["Sn", "8d", 0.1421, 0, 0.4296], ["Sn", "8d", 0.1441, 0, 0.0551]], "relaxed_in": "r²SCAN", "before_relaxation": {"source": "a guess, made by putting other elements into another crystal's structure, and relaxing or resizing it with learned potentials", "space_group": "Fmm2", "cell": {"a": 12.353, "b": 12.357, "c": 12.337}, "sites": [["La", "8b", 0.25, 0.25, 0], ["La", "8c", 0, 0.1597, 0.2403], ["La", "8d", 0.1603, 0, 0.743], ["In", "8c", 0, 0.143, 0.9221], ["Sn", "8b", 0.25, 0.25, 0.2508], ["Sn", "8c", 0, 0.1452, 0.5574], ["Sn", "8d", 0.1425, 0, 0.4273], ["Sn", "8d", 0.1449, 0, 0.0541]]}}, "values": {"formation_energy_eV_per_atom": -0.824, "energy_above_hull_meV_per_atom": 0, "cohesive_energy_eV_per_atom": 4.23, "band_gap_eV": 0.0, "states_at_fermi_level_per_eV_per_atom": 0.17, "unenhanced_sommerfeld_coefficient_mJ_per_K2_per_mol_of_atoms": 0.4, "density_g_per_cm3": 7.04, "volume_Å3_per_atom": 29.66, "magnetic_order": "none", "formation_energy_with_spin_orbit_eV_per_atom": -0.829, "band_gap_with_spin_orbit_eV": 0.0, "states_at_fermi_level_with_spin_orbit_per_eV_per_atom": 0.15, "dimensions_of_bonding": 3, "is_polar": true, "nearest_neighbours_Å": {"In–Sn": 2.98, "Sn–Sn": 3.0, "La–Sn": 3.09}, "neighbours": {"La1": "8 Sn at 3.09 to 3.49 Å and 2 In at 3.50 Å", "La2": "8 Sn at 3.29 to 3.89 Å, 1 In at 3.31 Å and 1 La at 3.98 Å [1 more In at 3.97 Å]", "La3": "8 Sn at 3.29 to 3.88 Å, 2 In at 3.48 Å and 1 La at 4.01 Å", "In": "3 Sn (2 at 2.98 and 1 at 3.12 Å), 5 La (1 at 3.31, 2 at 3.48 and 2 at 3.50 Å) and 1 In at 3.52 Å", "Sn1": "6 La (2 at 3.09 and 4 at 3.29 Å) [octahedron]", "Sn2": "3 Sn (2 at 3.00 and 1 at 3.64 Å), 1 In at 3.12 Å and 5 La (1 at 3.32, 2 at 3.43 and 2 at 3.53 Å) [1 more La at 3.89 Å]", "Sn3": "4 Sn (2 at 3.00, 1 at 3.07 and 1 at 3.52 Å) and 5 La (1 at 3.35, 2 at 3.49 and 2 at 3.50 Å) [1 more La at 3.88 Å]", "Sn4": "2 In at 2.98 Å, 2 Sn at 3.07 and 3.57 Å and 5 La (1 at 3.34, 2 at 3.44 and 2 at 3.56 Å) [1 more La at 3.86 Å]"}, "lowest_mixture_of_other_formulas": [{"formula": "La3In2Sn3", "space_group": "Cmcm", "share_of_atoms": 0.5, "formation_energy_eV_per_atom": -0.826, "structure_is_from": "our own calculations"}, {"formula": "La3Sn5", "space_group": "Fdd2", "share_of_atoms": 0.5, "formation_energy_eV_per_atom": -0.801, "structure_is_by_analogy": true}], "energy_above_that_mixture_meV_per_atom": -11}, "notes_on_the_results": {"notes": ["The relaxed crystal is itself among the listed phases, one built by analogy with a form of La₃InPb₄.", "No lower state came from starting with parallel spins.", "It has no gap, as the valence and conduction bands overlap, by at least 0.37 eV.", "With spin–orbit coupling it has no gap, as the valence and conduction bands overlap by at least 0.26 eV. Without it there is none, as they overlap by at least 0.37 eV. The two overlaps come from different k-points, so a change in them needn't all be the coupling's."]}, "run_times": {"relaxation_and_ground_state": ["The learned potential PET-MAD, first guess at the structure, which DFT may not use (16 atoms): 13 s on 4 vCPUs (AMD EPYC).", "r²SCAN single point, 2 runs (16 atoms): 25 s (4×4×4 k-mesh, light settings) and 43 s (3×3×3 k-mesh, spin-polarised) on 4 vCPUs (AMD EPYC).", "r²SCAN single point, 3 runs (16 atoms): from 15 s (4×4×4 k-mesh, spin-polarised, light settings) to 30 s (6×6×6 k-mesh) on 16 vCPUs (AMD EPYC), summing to 63 s.", "r²SCAN relaxation (16 atoms, 72 k-points, 5 steps): 22 s on 16 vCPUs (AMD EPYC).", "r²SCAN single point with band energies, 3 runs (16 atoms, 5×5×5 k-mesh): from 32 s (bands at 48 k-points) to 38 s (bands at 40 k-points) on 16 vCPUs (AMD EPYC), summing to 1.8 min.", "r²SCAN single point with density of states (16 atoms, 4×4×4 k-mesh, 8×8×8 k-mesh for the density of states): 33 s on 16 vCPUs (AMD EPYC).", "r²SCAN+SOC single point with density of states (16 atoms, 4×4×4 k-mesh, 8×8×8 k-mesh for the density of states): 2.6 min on 16 vCPUs (AMD EPYC).", "r²SCAN+SOC single point with band energies (16 atoms, 4×4×4 k-mesh, bands at 12 k-points): 52 s on 16 vCPUs (AMD EPYC).", "Together these used 2.0 vCPU-hours."]}}